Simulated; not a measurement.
{"fragment": "MoF", "formula": "MoF", "face": "Mo(321)", "about": "Part of a network of reactions for the thermal atomic layer deposition of Mo on itself. The slab was cut from the crystal at rev-vdW-DF2's lattice (a = 3.149 Å), and is 8.2 Å thick, with its lowest 45% of atoms held. It has narrow (110) terraces, between close-packed steps. In rev-vdW-DF2's tests of this slab with Cl, CO and an adatom, a finer k-mesh than the energies' moved an energy of adsorption by up to 0.02 eV (0.9%), a wider cell (where the site was the same) by 0.010 eV (0.5%), and more held layers by 0.007 eV (0.4%), where the percentages are of those energies' mean size.", "method": "Plane-wave PAW DFT. rev-vdW-DF2 made the structures and vibrations, from starts that learned potentials proposed, and r²SCAN+rVV10, optB88-vdW and RPBE are single points on those structures. optB88-vdW is close kin to rev-vdW-DF2, so their agreement shows little, and RPBE has no dispersion, so it binds large fragments too weakly. A star marks what is adsorbed. Each fragment is alone in its cell on a clean face, where a film that grows is crowded and rough. Energies are electronic, with no zero-point energy unless they say so. The slab is Mo66, with its lowest 30 atoms held, in a cell of 1.11 nm² by 25 Å, with a dipole correction. Its k-mesh is 2×2 shifted for structures and 3×3 for energies, which are extrapolated from a Gaussian smearing of 0.2 eV. Each energy had a search for lower electronic states. rev-vdW-DF2's also tested for a magnet, and the other methods have spin only where it found one. Free molecules and solids were relaxed in rev-vdW-DF2 too, in cells and meshes of their own, and each method has one cutoff for them and the slab. Atoms count as bonded within 1.22 times the sum of their covalent radii plus 0.1 Å, and hollows of different stacking aren't told apart. Wavenumbers are with the slab held still, so by the reduced mass the stretch of a bond to one of its atoms is too low, by up to about half where that atom is much the lighter.", "search": "The learned potential PET-MAD relaxed 40 starts, which were made by docking it at random sites. It then tried 16 changes to the lowest. Another learned potential relaxed 48 more starts. DFT relaxed 5 of the proposed structures.", "known_errors": ["Against 9 binding energies of H, O and small molecules on Ru, Rh and Ir, derived from measurements, the mean absolute error was 0.33 eV (29% of the mean size) in rev-vdW-DF2, 0.49 (43%) in r²SCAN+rVV10, 0.33 (29%) in optB88-vdW and 0.29 (25%) in RPBE. In rev-vdW-DF2, all of them were too strong. RPBE's error is mostly that of NH₃ and two alkanes, which it binds too weakly or not at all. In rev-vdW-DF2, 7 differences between them of over 0.2 eV (0.61 on average) were 25% off, and 100% had the right sign. So rev-vdW-DF2 missed our pass mark (0.2 eV and 25%, with differences under 50% off and 85% right in sign). Trends between faces are barely tested. No measured case had a halogen, a precursor or a large ligand, or was on Mo or a compound.", "In all 26 whole reactions that were checked against tabulated enthalpies (of metal halides, carbonyls and RuO₄), all four methods put the way from the gaseous precursor to the film too far uphill, by a mean 1.6 to 1.9 eV a molecule (47% to 57% of the mean size). Their spread doesn't show this error, and how it's shared among the steps is unknown.", "A random 75 early fragments were searched again, about three times as hard and from another seed. In rev-vdW-DF2 that found a state over 0.1 eV lower (3% of a mean formation energy) in 6 of them, by at most 0.8 eV. The larger ones among them had had about 50 to 65 starts on PET-MAD, where later ones have 112."], "first_starts_that_became_something_else_on_PET-MAD": {"Mo* + F*": 4}, "formation_energy_eV": {"reaction": "Mo(solid) + HF(g) → MoF* + 0.5 H2(g)", "rev-vdW-DF2": -1.18, "r²SCAN+rVV10": -1.25, "optB88-vdW": -1.29, "RPBE": -1.08, "range": "0.21 eV, 17% of their mean size (0.11 eV without RPBE)", "signs": "agree"}, "in_rev-vdW-DF2": {"bonded": "Mo to 6 Mo", "bonds_to_the_slab_Å": {"Mo1–Mo(s)": [2.55, 2.62, 2.62, 2.98, 3.03, 3.03]}, "own_bonds_Å": {"Mo1–F2": 1.89}, "bader_charge_e": -0.19, "bader_charges_e": {"Mo1": 0.45, "F2": -0.64}, "work_function_eV": {"clean": 4.45, "with_it": 4.92}, "d_band_centre_of_the_bonded_atoms_when_clean_eV": -0.2, "largest_move_of_a_slab_atom_Å": 0.12, "wavenumbers_cm-1": "50 76 128 142 177 606", "poses_and_their_eV_above_it_on_the_structures_mesh": [["Mo to 6 Mo", 0.0], ["Mo to 6 Mo; F to 1 Mo", 0.13], ["Mo to 6 Mo; F to 2 Mo", 0.15], ["Mo to 6 Mo; F to 1 Mo", 0.21]], "structure_Å": "Mo1 0.00 0.00 0.81; F2 0.01 0.42 2.65; Mo(s) 1.12 -1.63 -1.42; Mo(s) -0.95 0.28 -1.54; Mo(s) 0.04 2.63 -0.69; Mo(s) 2.02 0.75 -0.67; Mo(s) -0.86 -2.35 0.05; Mo(s) -2.88 -0.52 0.00"}, "run_times": ["a search for a fragment's poses with the learned potential PET-MAD (68 atoms): 213 s on 16 vCPUs (Intel Xeon).", "relaxations with a learned potential, and not DFT (68 atoms): 6 s on one shared H100.", "rev-vdW-DF2 relaxation of a slab, 6 runs (66 to 68 atoms): 29 to 366 s each on 16 vCPUs (AMD EPYC, Intel Xeon).", "rev-vdW-DF2 single point on a slab, with a search for lower electronic states, 3 runs (66 to 68 atoms): 16 to 509 s each on 16 vCPUs (AMD EPYC, Intel Xeon).", "r²SCAN+rVV10 single point on a slab, with a search for lower electronic states, 2 runs (66 to 68 atoms): 117 to 197 s each on 16 vCPUs (AMD EPYC, Intel Xeon).", "optB88-vdW single point on a slab, with a search for lower electronic states, 2 runs (66 to 68 atoms): 36 to 64 s each on 16 vCPUs (AMD EPYC).", "RPBE single point on a slab, with a search for lower electronic states, 2 runs (66 to 68 atoms): 34 to 178 s each on 16 vCPUs (AMD EPYC, Intel Xeon).", "rev-vdW-DF2 force constants of an adsorbate by finite differences in the DFT code (68 atoms): 133 s on 16 vCPUs (AMD EPYC)."]}